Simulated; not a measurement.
{"material": "HfNi₂Ga on β-Ga₂O₃(001)", "family": "contacts to zinc oxide and gallium oxide", "design": {"semiconductor": "beta-Ga2O3", "face": "(001)", "contact": "HfNi2Ga"}, "name": "HfNi₂Ga on β-Ga₂O₃(001)", "semiconductor": "beta-Ga2O3", "semiconductor_face": "(001)", "contact": "HfNi2Ga", "contact_structure": "relaxed from COD 1523077", "contact_space_group": "Fm-3m", "spin": "none, so any magnetic order is left out", "terminating_element": null, "segregated_element": null, "method": "Periodic cells of alternating semiconductor and contact, each with two interfaces and its own orientation of the contact, which takes the strain. The learned potential PET-MAD chose each cell's endings and arrangement. The DFT code then relaxed all but the semiconductor's middle in r²SCAN (PAW, 480 eV). A barrier joins r²SCAN's Fermi level to the bulk's HSE06 band edges through the electrostatic potential in that middle. It and the interface energy are means of the cell's two interfaces. The interface energy is against the bulk semiconductor and the strained contact, whose strain energy is the learned potential's, at the chemical potentials given, which are in the middle of any range that is left free, and against the pure element for any added atoms. That with no reservoir has each cell at the potentials that favour it least, of those that the two crystals allow. A relaxation has settled once its forces are under 0.12 eV/Å and the next step promises under 0.03 eV, or once they are under 0.35 eV/Å and two steps have gained under 0.03 eV.", "check_against_measurements": {"summary": "This method failed its comparison with measurements on such contacts. Against published electron barriers of 28 contacts on ZnO and β-Ga₂O₃, it was 0.57 eV off (root mean square), and 0.28 eV too low on average. The difference between two contacts was 0.75 eV off, which is worse than the 0.25 eV of predicting none, as it makes barriers vary with the metal far more than measured ones do. Compounds and interface energies are unchecked. That comparison came before the search was made to favour stoichiometric faces, and a rerun of most of its cases was still worse than predicting none. The calculated gaps of ZnO and β-Ga₂O₃ are only 2.50 and 4.19 eV, against a measured 3.35 (as quoted in Allen's thesis, University of Canterbury, 2008) and 4.88 (as quoted by Mock et al., Physical Review B 96, 245205, 2017), so hole barriers are probably too low. So these values are this method's, and aren't known to be a real contact's.", "properties": {}}, "notes": ["every interface is clean and at 0 K; the search lets the outer 3 to 4 Å of each crystal mix, which for a reactive metal can take up most or all of the contact, as that may be only 11 Å thick", "the search is short and can miss the lowest arrangement, and the barriers have no image lowering or band bending", "the k-mesh is shifted to leave out the zone's centre, so states at a band's very edge aren't sampled; a negative barrier means that the Fermi level lies in the band, and its size is rough", "in choosing the cells, any more or less O than a stoichiometric face has was priced at whichever end of the semiconductor's range of chemical potentials favours it least"], "caution": "Some of these results are doubtful; see the notes after them.", "electron_barrier_eV": -0.05, "hole_barrier_eV": 4.24, "hse06_band_gap_eV": 4.19, "interface_energy_J_per_m2": 0.26, "interface_energy_with_no_reservoir_J_per_m2": 1.1, "values_are": "means over the cells", "cells_without_a_result": 0, "barrier_standard_error_eV": 0.16, "barrier_standard_error_is": "from the 0.27 eV by which such a contact's cells usually scatter", "chemical_potentials_against_the_elements_eV": {"Ga": -0.74, "O": -2.99, "Hf": -0.74, "Ni": -0.37}, "cells": [{"contact_face": "(100)", "contact_strains_percent": [1.7, 0.9], "area_angstrom2": 74.5, "formula": "Ga84Hf21Ni32O104", "electron_barrier_eV": -0.08, "hole_barrier_eV": 4.27, "interface_energy_J_per_m2": 0.19, "rough_electron_barriers_at_the_semiconductors_upper_and_lower_faces_from_the_field_in_its_middle_eV": [-0.31, 0.15], "k_mesh": [4, 2, 1], "largest_force_eV_per_angstrom": 0.106, "relaxation_settled": true, "thickest_mixed_layer_angstrom": 1.1, "contact_atoms": 72, "contact_atoms_over_3.6_angstrom_from_the_semiconductors": 42, "structure_from_the_learned_potential": {"lattice_angstrom": [[-6.077, 0.0, 0.0], [0.0, -12.256, 0.0], [2.32, -4.085, 38.636]], "species": ["Ga", "Ga", "Hf", "Hf", "Ga", "Ga", "Hf", "Hf", "Ni", "Ni", "Ni", "Ni", "Ni", "Ni", "Ni", "Ni", "Ga", "Ga", "Hf", "Hf", "Ga", "Ga", "Hf", "Hf", "O", "O", "O", "O", "O", "O", "O", "O", "Ga", "Ga", "Ga", "Ga", "O", "O", "O", "O", "Ga", "Ga", "Ga", "Ga", "O", "O", "O", "O", "O", "O", "O", "O", "Ga", "Ga", "Ga", "Ga", "O", "O", "O", "O", "Ga", "Ga", "Ga", "Ga", "O", "O", "O", "O", "O", "O", "O", "O", "Ga", "Ga", "Ga", "Ga", "O", "O", "O", "O", "Ga", "Ga", "Ga", "Ga", "O", "O", "O", "O", "O", "O", "O", "O", "Ga", "Ga", "Ga", "Ga", "O", "O", "O", "O", "Ga", "Ga", "Ga", "Ga", "O", "O", "O", "O", "O", "O", "O", "O", "Ga", "Ga", "Ga", "Ga", "O", "O", "O", "O", "Ga", "Ga", "Ga", "Ga", "O", "O", "O", "O", "O", "O", "O", "O", "Ga", "Ga", "Ga", "Ga", "O", "O", "O", "O", "Ga", "Ga", "Ga", "Ga", "O", "O", "O", "O", "O", "O", "O", "O", "Ga", "Ga", "Ga", "Ga", "O", "O", "O", "O", "Ga", "Ga", "Ga", "Ga", "O", "O", "O", "O", "O", "O", "O", "O", "Ga", "Ga", "Ga", "O", "O", "Ga", "Ga", "O", "Ga", "O", "Ga", "Ga", "O", "O", "O", "O", "O", "O", "Hf", "O", "O", "Hf", "Hf", "Hf", "Ga", "Hf", "Ga", "Ga", "Ga", "Ni", "Ni", "Ni", "Ni", "Ni", "Ni", "Ni", "Ni", "Ga", "Hf", "Hf", "Hf", "Ga", "Hf", "Ga", "Ga", "Ni", "Ni", "Ni", "Ni", "Ni", "Ni", "Ni", "Ni", "Ga", "Ga", "Ga", "Ga", "Hf", "Hf", "Hf", "Hf", "Ni", "Ni", "Ni", "Ni", "Ni", "Ni", "Ni", "Ni"], "cartesian_positions_angstrom": [[-3.992, -5.551, -16.21], [-3.559, -11.774, -16.11], [-1.055, -5.501, -16.263], [-0.413, -11.558, -16.18], [-0.961, -8.508, -16.03], [-0.603, -2.45, -16.075], [-4.099, -8.877, -15.936], [-3.565, -2.662, -15.924], [-2.077, -10.412, -14.639], [-5.536, -4.278, -14.692], [-5.469, -6.923, -14.69], [-2.054, -0.822, -14.678], [-4.853, -0.937, -14.581], [-2.778, -7.061, -14.677], [-4.46, -10.81, -14.023], [-3.181, -4.708, -14.035], [-1.129, -5.721, -13.501], [-0.412, -11.828, -13.421], [-0.091, -8.946, -13.266], [-1.432, -2.857, -13.269], [-4.44, -2.811, -13.164], [-3.165, -8.895, -13.185], [-3.167, -12.311, -12.263], [-4.452, -6.163, -12.235], [-1.611, -8.576, -11.931], [-5.997, -2.497, -11.926], [-4.681, -8.233, -11.812], [-2.918, -2.131, -11.818], [-5.918, -5.915, -10.825], [-1.684, -12.055, -10.84], [-4.488, -12.187, -10.737], [-3.111, -6.047, -10.731], [-1.565, -8.969, -10.141], [-6.037, -2.849, -10.128], [-2.981, -2.782, -10.05], [-4.618, -8.911, -10.052], [-0.026, -9.976, -10.005], [-1.5, -3.85, -9.98], [-4.487, -3.784, -9.908], [-3.111, -9.911, -9.92], [-0.05, -11.879, -9.697], [-1.479, -5.75, -9.686], [-4.526, -5.645, -9.358], [-3.074, -11.775, -9.372], [-0.039, -1.433, -8.941], [-1.482, -7.562, -8.941], [-3.025, -1.438, -8.807], [-4.574, -7.568, -8.807], [-1.512, -11.63, -8.165], [-0.008, -5.504, -8.155], [-3.013, -5.522, -8.117], [-4.583, -11.648, -8.124], [0.002, -7.402, -7.407], [-1.522, -1.27, -7.409], [-4.56, -1.269, -7.395], [-3.036, -7.402, -7.393], [0.002, -9.324, -7.202], [-1.521, -3.191, -7.194], [-3.032, -9.326, -7.19], [-4.565, -3.195, -7.185], [-0.011, -4.176, -6.803], [-1.509, -10.307, -6.807], [-3.036, -4.173, -6.796], [-4.56, -10.304, -6.799], [-4.559, -7.044, -6.272], [-3.037, -0.912, -6.272], [-1.513, -7.067, -6.291], [-0.006, -0.936, -6.292], [-4.559, -10.77, -5.05], [-3.038, -4.644, -5.049], [-1.517, -10.774, -5.056], [-0.003, -4.648, -5.054], [-4.557, -7.505, -4.484], [-3.038, -1.377, -4.484], [-1.519, -7.505, -4.484], [0.0, -1.377, -4.484], [-4.557, -2.371, -4.196], [-3.038, -8.498, -4.196], [-1.519, -2.371, -4.196], [0.0, -8.498, -4.196], [-4.557, -4.28, -3.866], [-3.038, -10.408, -3.866], [-1.519, -4.28, -3.866], [0.0, -10.408, -3.866], [-4.557, -6.171, -3.178], [-3.038, -0.043, -3.178], [-1.519, -6.171, -3.178], [0.0, -0.043, -3.178], [-4.557, -10.242, -2.462], [-3.038, -4.115, -2.462], [-1.519, -10.242, -2.462], [0.0, -4.115, -2.462], [-4.557, -12.133, -1.775], [-3.038, -6.005, -1.775], [-1.519, -12.133, -1.775], [0.0, -6.005, -1.775], [-4.557, -1.787, -1.445], [-3.038, -7.915, -1.445], [-1.519, -1.787, -1.445], [0.0, -7.915, -1.445], [-4.557, -8.908, -1.156], [-3.038, -2.78, -1.156], [-1.519, -8.908, -1.156], [0.0, -2.78, -1.156], [-4.557, -5.652, -0.616], [-3.038, -11.78, -0.616], [-1.519, -5.652, -0.616], [0.0, -11.78, -0.616], [-4.557, -9.376, 0.616], [-3.038, -3.248, 0.616], [-1.519, -9.376, 0.616], [0.0, -3.248, 0.616], [-4.557, -6.119, 1.156], [-3.038, -12.247, 1.156], [-1.519, -6.119, 1.156], [0.0, -12.247, 1.156], [-4.557, -0.985, 1.445], [-3.038, -7.113, 1.445], [-1.519, -0.985, 1.445], [0.0, -7.113, 1.445], [-4.557, -2.894, 1.775], [-3.038, -9.022, 1.775], [-1.519, -2.894, 1.775], [0.0, -9.022, 1.775], [-4.557, -4.785, 2.462], [-3.038, -10.913, 2.462], [-1.519, -4.785, 2.462], [0.0, -10.913, 2.462], [-4.557, -8.857, 3.178], [-3.038, -2.729, 3.178], [-1.519, -8.857, 3.178], [0.0, -2.729, 3.178], [-4.557, -10.747, 3.866], [-3.038, -4.619, 3.866], [-1.519, -10.747, 3.866], [0.0, -4.619, 3.866], [-4.557, -0.401, 4.196], [-3.038, -6.529, 4.196], [-1.519, -0.401, 4.196], [0.0, -6.529, 4.196], [-4.557, -7.522, 4.484], [-3.038, -1.394, 4.484], [-1.519, -7.522, 4.484], [0.0, -1.394, 4.484], [-4.557, -4.239, 5.045], [-3.043, -10.391, 5.064], [-1.518, -4.235, 5.068], [0.004, -10.408, 5.073], [-4.566, -7.971, 6.291], [-3.012, -1.792, 6.314], [-1.516, -8.022, 6.262], [-0.022, -1.794, 6.31], [-4.542, -4.748, 6.774], [-3.053, -10.866, 6.803], [-6.071, -10.883, 6.817], [-1.522, -4.7, 6.814], [-3.025, -5.722, 7.158], [-6.077, -5.695, 7.201], [-1.534, -11.808, 7.259], [-4.551, -11.845, 7.254], [-3.037, -7.65, 7.377], [-0.011, -7.638, 7.395], [-4.545, -1.489, 7.385], [-1.531, -1.46, 7.474], [-4.528, -3.351, 8.036], [-6.067, -9.542, 8.149], [-3.085, -9.54, 8.148], [-1.522, -3.369, 8.21], [-1.539, -7.476, 8.759], [-4.578, -7.488, 8.909], [-0.032, -1.294, 8.924], [-3.033, -1.38, 9.062], [-5.982, -3.194, 9.233], [-1.54, -9.446, 9.352], [-4.578, -9.321, 9.665], [-3.111, -5.069, 9.812], [-0.074, -5.085, 9.868], [-3.034, -3.162, 9.831], [-1.622, -6.092, 9.932], [-1.558, -11.255, 10.054], [-4.579, -6.134, 10.122], [-4.615, -11.209, 10.125], [-3.093, -12.222, 10.286], [-0.046, -0.016, 10.294], [-0.124, -8.953, 10.722], [-2.952, -8.931, 10.728], [-4.77, -3.081, 10.721], [-1.562, -3.069, 11.217], [-1.54, -6.468, 11.744], [-4.815, -6.003, 11.944], [0.101, -4.229, 11.95], [-3.152, -0.639, 12.014], [-0.135, -0.65, 12.046], [-1.5, -8.467, 12.059], [-1.687, -1.773, 12.957], [-4.682, -0.483, 13.488], [-4.288, -9.412, 13.75], [-4.664, -6.43, 13.948], [-4.279, -3.314, 13.921], [-1.744, -10.41, 14.023], [-1.506, -6.134, 13.806], [-0.482, -4.112, 14.421], [-2.711, -7.8, 15.023], [-0.331, -8.366, 14.423], [-2.985, -1.852, 15.28], [-0.13, -1.834, 15.148], [-2.839, -4.818, 15.246], [-3.433, -11.24, 15.326], [-5.86, -11.019, 15.206], [-1.47, -9.459, 16.546], [-1.52, -0.2, 16.568], [-4.516, -9.151, 16.486], [-0.981, -6.399, 16.508], [-4.658, -0.527, 16.628], [-4.616, -3.548, 16.681], [-4.137, -6.369, 16.689], [-1.509, -3.309, 16.681], [-2.663, -5.01, 18.025], [-0.068, -1.899, 18.145], [-3.196, -10.982, 17.964], [0.014, -8.039, 18.247], [-3.117, -1.822, 18.1], [0.231, -10.814, 17.807], [-2.68, -7.873, 18.025], [-0.066, -4.759, 18.353], [-4.562, -3.369, 19.588], [-1.62, -0.355, 19.526], [-4.386, -9.423, 19.479], [-1.385, -6.466, 19.617], [-4.391, -6.393, 19.513], [-1.611, -3.338, 19.732], [-4.768, -0.139, 19.538], [-1.398, -9.681, 19.538], [0.161, -4.998, 21.096], [-3.31, -1.625, 20.807], [-0.386, -11.425, 21.315], [-2.939, -8.01, 21.015], [0.062, -1.892, 21.114], [-3.073, -11.14, 21.066], [0.136, -7.927, 20.848], [-2.745, -5.232, 21.249]]}, "structure_relaxed_in_r2scan": {"lattice_angstrom": [[-6.077, 0.0, 0.0], [0.0, -12.256, 0.0], [2.363, -4.038, 38.623]], "species": ["Ga", "Ga", "Hf", "Hf", "Ga", "Ga", "Hf", "Hf", "Ni", "Ni", "Ni", "Ni", "Ni", "Ni", "Ni", "Ni", "Ga", "Ga", "Hf", "Hf", "Ga", "Ga", "Hf", "Hf", "O", "O", "O", "O", "O", "O", "O", "O", "Ga", "Ga", "Ga", "Ga", "O", "O", "O", "O", "Ga", "Ga", "Ga", "Ga", "O", "O", "O", "O", "O", "O", "O", "O", "Ga", "Ga", "Ga", "Ga", "O", "O", "O", "O", "Ga", "Ga", "Ga", "Ga", "O", "O", "O", "O", "O", "O", "O", "O", "Ga", "Ga", "Ga", "Ga", "O", "O", "O", "O", "Ga", "Ga", "Ga", "Ga", "O", "O", "O", "O", "O", "O", "O", "O", "Ga", "Ga", "Ga", "Ga", "O", "O", "O", "O", "Ga", "Ga", "Ga", "Ga", "O", "O", "O", "O", "O", "O", "O", "O", "Ga", "Ga", "Ga", "Ga", "O", "O", "O", "O", "Ga", "Ga", "Ga", "Ga", "O", "O", "O", "O", "O", "O", "O", "O", "Ga", "Ga", "Ga", "Ga", "O", "O", "O", "O", "Ga", "Ga", "Ga", "Ga", "O", "O", "O", "O", "O", "O", "O", "O", "Ga", "Ga", "Ga", "Ga", "O", "O", "O", "O", "Ga", "Ga", "Ga", "Ga", "O", "O", "O", "O", "O", "O", "O", "O", "Ga", "Ga", "Ga", "O", "O", "Ga", "Ga", "O", "Ga", "O", "Ga", "Ga", "O", "O", "O", "O", "O", "O", "Hf", "O", "O", "Hf", "Hf", "Hf", "Ga", "Hf", "Ga", "Ga", "Ga", "Ni", "Ni", "Ni", "Ni", "Ni", "Ni", "Ni", "Ni", "Ga", "Hf", "Hf", "Hf", "Ga", "Hf", "Ga", "Ga", "Ni", "Ni", "Ni", "Ni", "Ni", "Ni", "Ni", "Ni", "Ga", "Ga", "Ga", "Ga", "Hf", "Hf", "Hf", "Hf", "Ni", "Ni", "Ni", "Ni", "Ni", "Ni", "Ni", "Ni"], "cartesian_positions_angstrom": [[-3.941, -5.555, -16.182], [-3.609, -11.734, -16.113], [-1.059, -5.489, -16.227], [-0.422, -11.566, -16.151], [-0.962, -8.517, -16.027], [-0.602, -2.451, -16.056], [-4.077, -8.882, -15.911], [-3.58, -2.668, -15.907], [-2.105, -10.404, -14.608], [-5.497, -4.284, -14.652], [-5.433, -6.933, -14.671], [-2.112, -0.814, -14.646], [-4.816, -0.917, -14.515], [-2.791, -7.045, -14.59], [-4.53, -10.779, -14.011], [-3.101, -4.666, -14.022], [-1.086, -5.726, -13.469], [-0.444, -11.835, -13.4], [-0.143, -8.909, -13.262], [-1.385, -2.821, -13.269], [-4.404, -2.82, -13.149], [-3.209, -8.903, -13.166], [-3.235, -12.31, -12.326], [-4.371, -6.158, -12.324], [-1.617, -8.582, -11.882], [-5.989, -2.483, -11.886], [-4.698, -8.228, -11.794], [-2.904, -2.118, -11.796], [-5.867, -5.908, -10.794], [-1.726, -12.043, -10.8], [-4.497, -12.174, -10.698], [-3.1, -6.036, -10.703], [-1.574, -8.977, -10.111], [-6.026, -2.852, -10.108], [-2.965, -2.78, -10.06], [-4.633, -8.906, -10.065], [-0.037, -9.972, -9.904], [-1.485, -3.846, -9.897], [-4.473, -3.761, -9.824], [-3.126, -9.891, -9.832], [-0.083, -11.89, -9.774], [-1.437, -5.764, -9.78], [-4.511, -5.646, -9.381], [-3.085, -11.774, -9.384], [-0.037, -1.422, -8.902], [-1.485, -7.548, -8.903], [-3.024, -1.451, -8.775], [-4.571, -7.58, -8.777], [-1.532, -11.634, -8.122], [0.013, -5.507, -8.118], [-3.05, -5.521, -8.067], [-4.548, -11.648, -8.068], [0.002, -7.382, -7.419], [-1.522, -1.254, -7.418], [-4.562, -1.248, -7.406], [-3.033, -7.376, -7.406], [0.003, -9.304, -7.116], [-1.523, -3.175, -7.112], [-3.021, -9.296, -7.098], [-4.575, -3.166, -7.094], [-0.014, -4.179, -6.808], [-1.506, -10.307, -6.809], [-3.047, -4.162, -6.802], [-4.55, -10.29, -6.803], [-4.56, -7.041, -6.245], [-3.036, -0.91, -6.245], [-1.511, -7.048, -6.264], [-0.009, -0.918, -6.264], [-4.557, -10.751, -5.024], [-3.038, -4.624, -5.023], [-1.516, -10.759, -5.027], [-0.003, -4.632, -5.026], [-4.557, -7.505, -4.484], [-3.038, -1.377, -4.484], [-1.519, -7.505, -4.484], [0.0, -1.377, -4.484], [-4.557, -2.371, -4.196], [-3.038, -8.498, -4.196], [-1.519, -2.371, -4.196], [0.0, -8.498, -4.196], [-4.557, -4.28, -3.866], [-3.038, -10.408, -3.866], [-1.519, -4.28, -3.866], [0.0, -10.408, -3.866], [-4.557, -6.171, -3.178], [-3.038, -0.043, -3.178], [-1.519, -6.171, -3.178], [0.0, -0.043, -3.178], [-4.557, -10.242, -2.462], [-3.038, -4.115, -2.462], [-1.519, -10.242, -2.462], [0.0, -4.115, -2.462], [-4.557, -12.133, -1.775], [-3.038, -6.005, -1.775], [-1.519, -12.133, -1.775], [0.0, -6.005, -1.775], [-4.557, -1.787, -1.445], [-3.038, -7.915, -1.445], [-1.519, -1.787, -1.445], [0.0, -7.915, -1.445], [-4.557, -8.908, -1.156], [-3.038, -2.78, -1.156], [-1.519, -8.908, -1.156], [0.0, -2.78, -1.156], [-4.557, -5.652, -0.616], [-3.038, -11.78, -0.616], [-1.519, -5.652, -0.616], [0.0, -11.78, -0.616], [-4.557, -9.376, 0.616], [-3.038, -3.248, 0.616], [-1.519, -9.376, 0.616], [0.0, -3.248, 0.616], [-4.557, -6.119, 1.156], [-3.038, -12.247, 1.156], [-1.519, -6.119, 1.156], [0.0, -12.247, 1.156], [-4.557, -0.985, 1.445], [-3.038, -7.113, 1.445], [-1.519, -0.985, 1.445], [0.0, -7.113, 1.445], [-4.557, -2.894, 1.775], [-3.038, -9.022, 1.775], [-1.519, -2.894, 1.775], [0.0, -9.022, 1.775], [-4.557, -4.785, 2.462], [-3.038, -10.913, 2.462], [-1.519, -4.785, 2.462], [0.0, -10.913, 2.462], [-4.557, -8.857, 3.178], [-3.038, -2.729, 3.178], [-1.519, -8.857, 3.178], [0.0, -2.729, 3.178], [-4.557, -10.747, 3.866], [-3.038, -4.619, 3.866], [-1.519, -10.747, 3.866], [0.0, -4.619, 3.866], [-4.557, -0.401, 4.196], [-3.038, -6.529, 4.196], [-1.519, -0.401, 4.196], [0.0, -6.529, 4.196], [-4.557, -7.522, 4.484], [-3.038, -1.394, 4.484], [-1.519, -7.522, 4.484], [0.0, -1.394, 4.484], [-4.56, -4.259, 5.014], [-3.044, -10.399, 5.025], [-1.521, -4.26, 5.038], [0.003, -10.414, 5.042], [-4.577, -7.979, 6.27], [-3.031, -1.811, 6.283], [-1.527, -8.016, 6.24], [-0.025, -1.795, 6.276], [-4.568, -4.734, 6.779], [-3.055, -10.854, 6.796], [-6.077, -10.873, 6.82], [-1.538, -4.709, 6.819], [-3.052, -5.73, 7.079], [-6.093, -5.717, 7.125], [-1.54, -11.825, 7.153], [-4.555, -11.846, 7.168], [-3.051, -7.656, 7.395], [-0.024, -7.65, 7.412], [-4.555, -1.497, 7.411], [-1.542, -1.468, 7.461], [-4.607, -3.353, 8.004], [-6.098, -9.536, 8.127], [-3.066, -9.527, 8.093], [-1.524, -3.363, 8.148], [-1.553, -7.448, 8.741], [-4.6, -7.49, 8.891], [-0.041, -1.275, 8.874], [-3.058, -1.374, 8.976], [-6.038, -3.17, 9.282], [-1.577, -9.444, 9.369], [-4.637, -9.31, 9.748], [-3.092, -5.064, 9.761], [-0.057, -5.082, 9.86], [-3.018, -3.148, 9.846], [-1.601, -6.086, 9.974], [-1.581, -11.288, 9.97], [-4.563, -6.114, 10.108], [-4.635, -11.216, 10.059], [-3.117, -12.239, 10.269], [-0.062, -0.018, 10.293], [-0.207, -8.982, 10.72], [-2.988, -8.96, 10.675], [-4.731, -3.038, 10.665], [-1.476, -3.005, 11.045], [-1.622, -6.52, 11.751], [-4.813, -6.014, 11.929], [0.213, -4.2, 11.967], [-3.152, -0.692, 11.957], [-0.099, -0.659, 12.02], [-1.595, -8.502, 12.136], [-1.644, -1.793, 12.932], [-4.64, -0.585, 13.506], [-4.234, -9.423, 13.743], [-4.639, -6.477, 13.95], [-4.223, -3.417, 13.904], [-1.656, -10.476, 14.002], [-1.455, -6.08, 13.78], [-0.602, -3.984, 14.365], [-2.665, -7.779, 14.943], [-0.292, -8.387, 14.438], [-2.893, -1.921, 15.244], [-0.118, -1.797, 15.146], [-2.858, -4.898, 15.295], [-3.422, -11.279, 15.204], [-5.82, -11.053, 15.224], [-1.449, -9.448, 16.538], [-1.492, -0.218, 16.549], [-4.494, -9.153, 16.467], [-1.018, -6.434, 16.52], [-4.601, -0.525, 16.615], [-4.584, -3.517, 16.666], [-4.184, -6.365, 16.734], [-1.47, -3.357, 16.71], [-2.672, -5.035, 18.054], [0.02, -1.897, 18.124], [-3.172, -10.935, 17.881], [0.033, -8.023, 18.243], [-3.069, -1.812, 18.097], [0.237, -10.824, 17.833], [-2.707, -7.888, 18.045], [0.012, -4.815, 18.324], [-4.494, -3.405, 19.579], [-1.542, -0.348, 19.518], [-4.384, -9.444, 19.49], [-1.368, -6.442, 19.611], [-4.378, -6.424, 19.595], [-1.534, -3.347, 19.693], [-4.668, -0.146, 19.52], [-1.411, -9.686, 19.524], [0.16, -4.947, 21.134], [-3.204, -1.662, 20.815], [-0.318, -11.387, 21.296], [-2.851, -8.016, 21.033], [0.136, -1.87, 21.117], [-3.012, -11.124, 21.138], [0.049, -7.994, 20.86], [-2.713, -5.176, 21.25]]}}, {"contact_face": "(110)", "contact_strains_percent": [7.0, 1.7], "area_angstrom2": 55.9, "formula": "Ga62Hf16Ni25O76", "electron_barrier_eV": -0.01, "hole_barrier_eV": 4.2, "interface_energy_J_per_m2": 0.11, "rough_electron_barriers_at_the_semiconductors_upper_and_lower_faces_from_the_field_in_its_middle_eV": [-0.16, 0.13], "k_mesh": [4, 4, 1], "largest_force_eV_per_angstrom": 0.108, "relaxation_settled": true, "thickest_mixed_layer_angstrom": 0.4, "contact_atoms": 55, "contact_atoms_over_3.6_angstrom_from_the_semiconductors": 34, "structure_from_the_learned_potential": {"lattice_angstrom": [[4.557, 6.128, 0.0], [-4.557, 6.128, 0.0], [3.543, -1.106, 38.108]], "species": ["Hf", "Hf", "Ga", "Ni", "Ga", "Ni", "Ni", "Ni", "Ga", "Ni", "Ga", "O", "Ni", "Hf", "Hf", "Hf", "O", "O", "O", "O", "O", "O", "O", "Ga", "O", "O", "Ga", "Ga", "Ga", "Ga", "Ga", "O", "O", "O", "O", "O", "O", "Ga", "Ga", "Ga", "O", "O", "O", "Ga", "Ga", "Ga", "O", "O", "O", "O", "O", "O", "Ga", "Ga", "Ga", "O", "O", "O", "Ga", "Ga", "Ga", "O", "O", "O", "O", "O", "O", "Ga", "Ga", "Ga", "O", "O", "O", "Ga", "Ga", "Ga", "O", "O", "O", "O", "O", "O", "Ga", "Ga", "Ga", "O", "O", "O", "Ga", "Ga", "Ga", "O", "O", "O", "O", "O", "O", "Ga", "Ga", "Ga", "O", "O", "O", "Ga", "Ga", "Ga", "O", "O", "O", "O", "O", "O", "Ga", "Ga", "Ga", "O", "O", "O", "Ga", "Ga", "Ga", "O", "O", "O", "O", "O", "O", "Ga", "Ga", "Ga", "O", "O", "O", "Ga", "Ga", "Ga", "O", "O", "O", "Hf", "Ni", "Hf", "Hf", "Ni", "Ni", "Ga", "Ga", "Ni", "Ni", "Ga", "Ni", "Ni", "Ga", "Hf", "Hf", "Ni", "Ni", "Ga", "Ga", "Hf", "Hf", "Ni", "Ni", "Ni", "Ni", "Ga", "Ga", "Hf", "Hf", "Ni", "Ni", "Ni", "Ni", "Ga", "Ga", "Hf", "Hf", "Ni", "Ni"], "cartesian_positions_angstrom": [[-3.134, 7.658, -15.592], [1.011, 7.489, -15.095], [1.053, 4.632, -15.214], [3.311, 6.048, -15.278], [-3.501, 4.613, -15.055], [-1.306, 3.017, -15.081], [-1.306, 5.708, -14.722], [-1.088, 9.665, -14.794], [-1.369, 7.79, -13.469], [1.279, 3.005, -13.478], [-0.448, 1.408, -13.561], [0.98, 7.399, -12.953], [-3.047, 6.317, -12.846], [1.634, 9.332, -12.727], [3.255, 5.047, -12.566], [-0.152, 5.397, -12.465], [1.473, 4.196, -11.829], [-0.003, 9.948, -11.687], [-1.385, 3.943, -11.677], [-3.048, 6.178, -10.817], [3.042, 6.112, -10.813], [-0.037, 6.221, -10.668], [1.567, 8.411, -10.111], [1.515, 3.317, -10.133], [-1.55, 8.424, -9.969], [0.036, 2.276, -9.961], [-1.457, 3.284, -9.922], [-0.002, 9.353, -9.901], [0.033, 0.356, -9.671], [-1.614, 6.521, -9.584], [1.538, 6.504, -9.546], [1.515, 4.652, -8.856], [0.003, 10.794, -8.803], [-1.523, 4.682, -8.781], [3.036, 6.742, -8.201], [0.018, 6.756, -8.154], [-3.043, 6.728, -8.153], [3.04, 4.856, -7.406], [0.001, 4.875, -7.393], [-3.04, 4.875, -7.37], [1.519, 9.049, -7.233], [-1.511, 9.054, -7.191], [-0.011, 2.933, -7.191], [-3.042, 8.073, -6.827], [3.038, 8.051, -6.822], [0.002, 8.056, -6.802], [-1.517, 5.227, -6.26], [-0.007, 11.351, -6.267], [1.526, 5.213, -6.279], [3.033, 7.614, -5.06], [0.004, 7.614, -5.046], [-3.04, 7.623, -5.062], [-1.519, 4.751, -4.484], [0.0, 10.878, -4.484], [1.519, 4.751, -4.484], [-1.519, 9.885, -4.196], [0.0, 3.757, -4.196], [1.519, 9.885, -4.196], [-1.519, 7.976, -3.866], [0.0, 1.848, -3.866], [1.519, 7.976, -3.866], [-1.519, 6.085, -3.178], [0.0, 12.213, -3.178], [1.519, 6.085, -3.178], [3.038, 8.141, -2.462], [0.0, 8.141, -2.462], [-3.038, 8.141, -2.462], [3.038, 6.251, -1.775], [0.0, 6.251, -1.775], [-3.038, 6.251, -1.775], [3.038, 4.341, -1.445], [0.0, 4.341, -1.445], [-3.038, 4.341, -1.445], [-1.519, 3.348, -1.156], [0.0, 9.476, -1.156], [1.519, 3.348, -1.156], [-1.519, 6.604, -0.616], [0.0, 0.476, -0.616], [1.519, 6.604, -0.616], [-1.519, 2.88, 0.616], [0.0, 9.008, 0.616], [1.519, 2.88, 0.616], [-1.519, 6.136, 1.156], [0.0, 0.008, 1.156], [1.519, 6.136, 1.156], [3.038, 5.143, 1.445], [0.0, 5.143, 1.445], [-3.038, 5.143, 1.445], [-1.519, 9.361, 1.775], [0.0, 3.233, 1.775], [1.519, 9.361, 1.775], [-1.519, 7.471, 2.462], [0.0, 1.343, 2.462], [1.519, 7.471, 2.462], [-1.519, 3.399, 3.178], [0.0, 9.527, 3.178], [1.519, 3.399, 3.178], [3.038, 7.636, 3.866], [0.0, 7.636, 3.866], [-3.038, 7.636, 3.866], [3.038, 5.727, 4.196], [0.0, 5.727, 4.196], [-3.038, 5.727, 4.196], [-1.519, 4.734, 4.484], [0.0, 10.861, 4.484], [1.519, 4.734, 4.484], [-1.515, 8.016, 5.029], [0.0, 1.887, 5.052], [1.516, 8.017, 5.033], [-1.498, 4.327, 6.302], [-0.001, 10.419, 6.306], [1.496, 4.321, 6.293], [-1.528, 7.486, 6.746], [1.531, 7.496, 6.754], [0.003, 1.399, 6.799], [-3.041, 6.551, 7.132], [3.044, 6.556, 7.132], [0.002, 6.591, 7.224], [3.008, 4.684, 7.424], [-3.013, 4.682, 7.438], [0.005, 4.65, 7.48], [-1.602, 8.856, 8.05], [1.603, 8.855, 8.076], [0.007, 2.703, 8.17], [0.024, 10.873, 8.901], [1.508, 4.748, 8.893], [-1.478, 4.736, 8.916], [-0.017, 9.014, 9.058], [-1.479, 2.762, 9.482], [1.495, 2.761, 9.479], [-3.021, 7.028, 9.85], [3.095, 7.032, 9.856], [0.028, 7.37, 9.898], [1.523, 6.094, 10.272], [-1.458, 6.077, 10.287], [0.037, 12.148, 10.525], [-1.609, 9.238, 10.837], [1.736, 9.19, 10.936], [0.068, 3.073, 11.014], [0.018, 8.613, 11.954], [0.078, 5.973, 12.208], [1.721, 3.923, 12.329], [-1.575, 3.822, 12.411], [0.07, 11.363, 12.765], [0.127, 1.844, 12.904], [2.528, 6.612, 12.988], [-2.305, 6.539, 12.892], [-2.081, 8.509, 14.187], [2.466, 8.449, 14.531], [0.181, 9.624, 14.603], [-2.198, 4.982, 14.79], [2.572, 4.917, 14.752], [0.136, 3.584, 14.753], [0.097, 6.608, 14.62], [0.219, 0.488, 14.991], [-0.238, 2.244, 16.777], [0.155, 7.983, 16.863], [2.329, 6.542, 16.622], [-1.896, 6.493, 16.827], [2.27, 3.253, 16.732], [-2.311, 3.586, 16.896], [0.172, 5.032, 16.832], [-0.205, 10.788, 16.706], [2.57, 5.048, 18.644], [-1.977, 5.125, 18.993], [0.112, 3.465, 18.844], [0.003, 9.574, 18.804], [0.282, 0.365, 18.572], [0.28, 6.511, 19.067], [2.636, 7.84, 18.672], [-2.037, 7.958, 18.922], [0.196, 1.845, 20.8], [-0.332, 8.361, 20.863], [2.729, 6.477, 20.74], [-2.208, 6.576, 20.987], [2.207, 3.669, 20.913], [-2.349, 3.181, 20.814], [-0.317, 4.628, 20.941], [0.289, 11.133, 20.741]]}, "structure_relaxed_in_r2scan": {"lattice_angstrom": [[4.557, 6.128, 0.0], [-4.557, 6.128, 0.0], [3.588, -1.12, 38.09]], "species": ["Hf", "Hf", "Ga", "Ni", "Ga", "Ni", "Ni", "Ni", "Ga", "Ni", "Ga", "O", "Ni", "Hf", "Hf", "Hf", "O", "O", "O", "O", "O", "O", "O", "Ga", "O", "O", "Ga", "Ga", "Ga", "Ga", "Ga", "O", "O", "O", "O", "O", "O", "Ga", "Ga", "Ga", "O", "O", "O", "Ga", "Ga", "Ga", "O", "O", "O", "O", "O", "O", "Ga", "Ga", "Ga", "O", "O", "O", "Ga", "Ga", "Ga", "O", "O", "O", "O", "O", "O", "Ga", "Ga", "Ga", "O", "O", "O", "Ga", "Ga", "Ga", "O", "O", "O", "O", "O", "O", "Ga", "Ga", "Ga", "O", "O", "O", "Ga", "Ga", "Ga", "O", "O", "O", "O", "O", "O", "Ga", "Ga", "Ga", "O", "O", "O", "Ga", "Ga", "Ga", "O", "O", "O", "O", "O", "O", "Ga", "Ga", "Ga", "O", "O", "O", "Ga", "Ga", "Ga", "O", "O", "O", "O", "O", "O", "Ga", "Ga", "Ga", "O", "O", "O", "Ga", "Ga", "Ga", "O", "O", "O", "Hf", "Ni", "Hf", "Hf", "Ni", "Ni", "Ga", "Ga", "Ni", "Ni", "Ga", "Ni", "Ni", "Ga", "Hf", "Hf", "Ni", "Ni", "Ga", "Ga", "Hf", "Hf", "Ni", "Ni", "Ni", "Ni", "Ga", "Ga", "Hf", "Hf", "Ni", "Ni", "Ni", "Ni", "Ga", "Ga", "Hf", "Hf", "Ni", "Ni"], "cartesian_positions_angstrom": [[-3.219, 7.677, -15.588], [1.006, 7.49, -15.093], [1.039, 4.655, -15.223], [3.286, 6.07, -15.301], [-3.534, 4.665, -15.062], [-1.302, 3.03, -15.052], [-1.326, 5.698, -14.728], [-1.052, 9.636, -14.836], [-1.394, 7.793, -13.491], [1.28, 3.032, -13.512], [-0.464, 1.402, -13.503], [0.903, 7.424, -12.947], [-3.057, 6.317, -12.871], [1.673, 9.354, -12.766], [3.266, 4.992, -12.644], [-0.136, 5.424, -12.502], [1.474, 4.205, -11.815], [0.028, 9.963, -11.698], [-1.39, 3.991, -11.666], [-3.025, 6.168, -10.771], [3.053, 6.07, -10.784], [-0.033, 6.211, -10.641], [1.578, 8.413, -10.069], [1.517, 3.326, -10.153], [-1.546, 8.445, -9.913], [0.04, 2.285, -9.918], [-1.454, 3.303, -9.947], [0.01, 9.366, -9.945], [0.03, 0.352, -9.71], [-1.596, 6.53, -9.587], [1.556, 6.491, -9.591], [1.512, 4.645, -8.828], [0.013, 10.78, -8.785], [-1.517, 4.67, -8.753], [3.03, 6.732, -8.175], [0.02, 6.749, -8.125], [-3.031, 6.724, -8.125], [3.041, 4.861, -7.423], [0.004, 4.879, -7.406], [-3.038, 4.881, -7.384], [1.523, 9.058, -7.159], [-1.512, 9.067, -7.115], [-0.007, 2.938, -7.121], [-3.039, 8.069, -6.831], [3.04, 8.046, -6.83], [0.003, 8.058, -6.806], [-1.514, 5.229, -6.242], [-0.007, 11.353, -6.251], [1.528, 5.213, -6.261], [3.035, 7.626, -5.036], [0.004, 7.626, -5.023], [-3.038, 7.633, -5.035], [-1.519, 4.751, -4.484], [0.0, 10.878, -4.484], [1.519, 4.751, -4.484], [-1.519, 9.885, -4.196], [0.0, 3.757, -4.196], [1.519, 9.885, -4.196], [-1.519, 7.976, -3.866], [0.0, 1.848, -3.866], [1.519, 7.976, -3.866], [-1.519, 6.085, -3.178], [0.0, 12.213, -3.178], [1.519, 6.085, -3.178], [3.038, 8.141, -2.462], [0.0, 8.141, -2.462], [-3.038, 8.141, -2.462], [3.038, 6.251, -1.775], [0.0, 6.251, -1.775], [-3.038, 6.251, -1.775], [3.038, 4.341, -1.445], [0.0, 4.341, -1.445], [-3.038, 4.341, -1.445], [-1.519, 3.348, -1.156], [0.0, 9.476, -1.156], [1.519, 3.348, -1.156], [-1.519, 6.604, -0.616], [0.0, 0.476, -0.616], [1.519, 6.604, -0.616], [-1.519, 2.88, 0.616], [0.0, 9.008, 0.616], [1.519, 2.88, 0.616], [-1.519, 6.136, 1.156], [0.0, 0.008, 1.156], [1.519, 6.136, 1.156], [3.038, 5.143, 1.445], [0.0, 5.143, 1.445], [-3.038, 5.143, 1.445], [-1.519, 9.361, 1.775], [0.0, 3.233, 1.775], [1.519, 9.361, 1.775], [-1.519, 7.471, 2.462], [0.0, 1.343, 2.462], [1.519, 7.471, 2.462], [-1.519, 3.399, 3.178], [0.0, 9.527, 3.178], [1.519, 3.399, 3.178], [3.038, 7.636, 3.866], [0.0, 7.636, 3.866], [-3.038, 7.636, 3.866], [3.038, 5.727, 4.196], [0.0, 5.727, 4.196], [-3.038, 5.727, 4.196], [-1.519, 4.734, 4.484], [0.0, 10.861, 4.484], [1.519, 4.734, 4.484], [-1.515, 7.993, 5.012], [0.001, 1.866, 5.033], [1.515, 7.996, 5.016], [-1.495, 4.306, 6.277], [0.002, 10.403, 6.276], [1.499, 4.297, 6.266], [-1.523, 7.478, 6.755], [1.529, 7.496, 6.766], [0.004, 1.38, 6.804], [-3.037, 6.525, 7.068], [3.041, 6.532, 7.066], [0.006, 6.561, 7.183], [3.009, 4.664, 7.433], [-3.006, 4.66, 7.453], [0.009, 4.619, 7.486], [-1.587, 8.834, 8.041], [1.593, 8.84, 8.071], [0.009, 2.677, 8.151], [0.018, 10.867, 8.84], [1.517, 4.731, 8.841], [-1.48, 4.725, 8.877], [-0.02, 9.024, 9.09], [-1.458, 2.743, 9.518], [1.486, 2.738, 9.503], [-3.011, 6.998, 9.832], [3.083, 7.001, 9.837], [0.035, 7.41, 9.962], [1.512, 6.064, 10.284], [-1.439, 6.059, 10.305], [0.036, 12.142, 10.549], [-1.615, 9.26, 10.811], [1.74, 9.221, 10.91], [0.05, 3.03, 10.941], [0.029, 8.618, 11.966], [0.081, 5.916, 12.196], [1.746, 3.927, 12.354], [-1.584, 3.822, 12.431], [0.075, 11.36, 12.769], [0.125, 1.877, 12.923], [2.544, 6.645, 13.018], [-2.325, 6.571, 12.906], [-2.063, 8.504, 14.206], [2.447, 8.473, 14.523], [0.183, 9.625, 14.637], [-2.282, 5.021, 14.76], [2.567, 4.928, 14.737], [0.141, 3.606, 14.746], [0.082, 6.646, 14.619], [0.208, 0.524, 14.99], [-0.182, 2.273, 16.789], [0.213, 7.982, 16.892], [2.345, 6.564, 16.6], [-1.905, 6.513, 16.818], [2.306, 3.283, 16.744], [-2.278, 3.616, 16.892], [0.245, 5.062, 16.797], [-0.161, 10.825, 16.715], [2.56, 5.086, 18.644], [-2.06, 5.159, 19.003], [0.117, 3.486, 18.829], [0.017, 9.598, 18.793], [0.254, 0.401, 18.594], [0.24, 6.499, 19.054], [2.562, 7.843, 18.658], [-2.05, 7.984, 18.93], [0.127, 1.887, 20.846], [-0.333, 8.377, 20.846], [2.71, 6.474, 20.76], [-2.228, 6.613, 20.986], [2.198, 3.674, 20.896], [-2.367, 3.194, 20.776], [-0.328, 4.63, 20.894], [0.277, 11.138, 20.737]]}}, {"contact_face": "(110)", "contact_strains_percent": [0.9, -4.1], "area_angstrom2": 74.5, "formula": "Ga85Hf24Ni39O99", "electron_barrier_eV": -0.06, "hole_barrier_eV": 4.25, "interface_energy_J_per_m2": 0.48, "rough_electron_barriers_at_the_semiconductors_upper_and_lower_faces_from_the_field_in_its_middle_eV": [0.16, -0.28], "k_mesh": [4, 2, 1], "largest_force_eV_per_angstrom": 0.118, "relaxation_settled": true, "thickest_mixed_layer_angstrom": 2.5, "contact_atoms": 84, "contact_atoms_over_3.6_angstrom_from_the_semiconductors": 54, "structure_from_the_learned_potential": {"lattice_angstrom": [[-6.077, 0.0, 0.0], [0.0, -12.256, 0.0], [-0.127, -3.942, 39.452]], "species": ["Ga", "Ga", "Hf", "Ni", "Hf", "Hf", "Ni", "Ga", "Ni", "Ni", "Ni", "Ni", "Ga", "Ga", "Ni", "Ga", "Ga", "Ni", "Ni", "Ni", "Hf", "Hf", "Hf", "Hf", "O", "O", "O", "O", "Ga", "Ga", "Ga", "Hf", "O", "O", "O", "O", "Ga", "Ga", "Ga", "Ga", "O", "O", "O", "O", "O", "O", "O", "O", "Ga", "Ga", "Ga", "Ga", "O", "O", "O", "O", "Ga", "Ga", "Ga", "Ga", "O", "O", "O", "O", "O", "O", "O", "O", "Ga", "Ga", "Ga", "Ga", "O", "O", "O", "O", "Ga", "Ga", "Ga", "Ga", "O", "O", "O", "O", "O", "O", "O", "O", "Ga", "Ga", "Ga", "Ga", "O", "O", "O", "O", "Ga", "Ga", "Ga", "Ga", "O", "O", "O", "O", "O", "O", "O", "O", "Ga", "Ga", "Ga", "Ga", "O", "O", "O", "O", "Ga", "Ga", "Ga", "Ga", "O", "O", "O", "O", "O", "O", "O", "O", "Ga", "Ga", "Ga", "Ga", "O", "O", "O", "O", "Ga", "Ga", "Ga", "Ga", "O", "O", "O", "O", "O", "O", "O", "O", "Ga", "Ga", "Ga", "Ga", "O", "O", "O", "O", "Ga", "Ga", "Ga", "Ga", "O", "O", "O", "O", "O", "O", "O", "O", "Ga", "Ga", "Ga", "Ga", "O", "O", "Ga", "Ga", "Ga", "O", "O", "O", "Ga", "O", "O", "O", "O", "O", "O", "Hf", "Hf", "Hf", "Ni", "Hf", "Ga", "Ga", "Ga", "Ni", "Ni", "Ni", "Ni", "Ni", "Ni", "Ni", "Ni", "Hf", "Hf", "Hf", "Ga", "Ni", "Ni", "Ga", "Ga", "Ni", "Ni", "Ni", "Ga", "Ga", "Ga", "Hf", "Hf", "Hf", "Ni", "Ni", "Ni", "Ni", "Ni", "Ni", "Ga", "Ga", "Ga", "Hf", "Hf", "Hf", "Ni", "Ni", "Ni", "Ni", "Ni", "Ni", "Ga", "Ga", "Ga", "Hf", "Hf", "Hf", "Ni", "Ni", "Ni"], "cartesian_positions_angstrom": [[-4.613, -6.766, -15.156], [-4.579, -10.733, -15.037], [-1.682, -10.83, -15.154], [-5.955, -0.596, -15.224], [-1.524, -2.66, -15.161], [-1.498, -6.548, -15.167], [-3.114, -8.699, -15.289], [-4.576, -2.601, -14.993], [-3.258, -4.639, -15.006], [-6.126, -8.749, -15.001], [-3.34, -0.527, -14.555], [-5.694, -4.74, -14.356], [-1.308, -0.538, -13.292], [-1.865, -8.565, -13.188], [-3.134, -6.488, -13.182], [-1.638, -4.6, -13.104], [-6.131, -10.281, -12.899], [-4.266, -8.836, -13.061], [-0.249, -2.671, -12.839], [-2.744, -2.324, -12.755], [-4.758, -0.849, -12.549], [-5.872, -6.858, -12.503], [-4.303, -4.149, -12.337], [-2.892, -10.866, -12.047], [-4.361, -6.002, -11.334], [-4.433, -11.978, -10.799], [-0.898, -6.559, -10.76], [-1.633, -11.869, -10.672], [-4.548, -8.728, -10.586], [-0.027, -2.676, -10.46], [-2.946, -2.589, -10.405], [-1.371, -8.609, -10.357], [-4.521, -3.831, -10.084], [-3.024, -9.784, -10.094], [-1.501, -3.762, -9.896], [-5.994, -9.818, -9.851], [-6.088, -11.748, -9.568], [-4.536, -5.651, -9.43], [-3.018, -11.81, -9.328], [-1.455, -5.512, -9.308], [-6.066, -1.396, -8.978], [-4.529, -7.533, -8.98], [-3.024, -1.452, -8.864], [-1.578, -7.572, -8.647], [-3.03, -5.474, -8.21], [-4.561, -11.627, -8.152], [-6.019, -5.501, -8.147], [-1.495, -11.621, -8.09], [-4.561, -1.312, -7.478], [-1.502, -1.306, -7.456], [-3.056, -7.463, -7.402], [-0.024, -7.438, -7.369], [-4.55, -3.224, -7.252], [-3.058, -9.362, -7.173], [-1.498, -3.221, -7.189], [-0.004, -9.322, -7.109], [-4.575, -10.322, -6.793], [-3.03, -4.135, -6.8], [-1.525, -10.298, -6.77], [-6.054, -4.139, -6.774], [-4.559, -7.046, -6.303], [-3.039, -0.978, -6.307], [-1.537, -6.997, -6.244], [0.013, -0.987, -6.314], [-4.56, -10.794, -5.045], [-3.044, -4.64, -5.065], [-1.521, -10.789, -5.034], [0.008, -4.655, -5.049], [-4.557, -7.505, -4.484], [-3.038, -1.377, -4.484], [-1.519, -7.505, -4.484], [0.0, -1.377, -4.484], [-4.557, -2.371, -4.196], [-3.038, -8.498, -4.196], [-1.519, -2.371, -4.196], [0.0, -8.498, -4.196], [-4.557, -4.28, -3.866], [-3.038, -10.408, -3.866], [-1.519, -4.28, -3.866], [0.0, -10.408, -3.866], [-4.557, -6.171, -3.178], [-3.038, -0.043, -3.178], [-1.519, -6.171, -3.178], [0.0, -0.043, -3.178], [-4.557, -10.242, -2.462], [-3.038, -4.115, -2.462], [-1.519, -10.242, -2.462], [0.0, -4.115, -2.462], [-4.557, -12.133, -1.775], [-3.038, -6.005, -1.775], [-1.519, -12.133, -1.775], [0.0, -6.005, -1.775], [-4.557, -1.787, -1.445], [-3.038, -7.915, -1.445], [-1.519, -1.787, -1.445], [0.0, -7.915, -1.445], [-4.557, -8.908, -1.156], [-3.038, -2.78, -1.156], [-1.519, -8.908, -1.156], [0.0, -2.78, -1.156], [-4.557, -5.652, -0.616], [-3.038, -11.78, -0.616], [-1.519, -5.652, -0.616], [0.0, -11.78, -0.616], [-4.557, -9.376, 0.616], [-3.038, -3.248, 0.616], [-1.519, -9.376, 0.616], [0.0, -3.248, 0.616], [-4.557, -6.119, 1.156], [-3.038, -12.247, 1.156], [-1.519, -6.119, 1.156], [0.0, -12.247, 1.156], [-4.557, -0.985, 1.445], [-3.038, -7.113, 1.445], [-1.519, -0.985, 1.445], [0.0, -7.113, 1.445], [-4.557, -2.894, 1.775], [-3.038, -9.022, 1.775], [-1.519, -2.894, 1.775], [0.0, -9.022, 1.775], [-4.557, -4.785, 2.462], [-3.038, -10.913, 2.462], [-1.519, -4.785, 2.462], [0.0, -10.913, 2.462], [-4.557, -8.857, 3.178], [-3.038, -2.729, 3.178], [-1.519, -8.857, 3.178], [0.0, -2.729, 3.178], [-4.557, -10.747, 3.866], [-3.038, -4.619, 3.866], [-1.519, -10.747, 3.866], [0.0, -4.619, 3.866], [-4.557, -0.401, 4.196], [-3.038, -6.529, 4.196], [-1.519, -0.401, 4.196], [0.0, -6.529, 4.196], [-4.557, -7.522, 4.484], [-3.038, -1.394, 4.484], [-1.519, -7.522, 4.484], [0.0, -1.394, 4.484], [-4.556, -4.256, 5.05], [-3.033, -10.371, 5.046], [-1.521, -4.276, 5.069], [-0.004, -10.374, 5.046], [-4.559, -7.956, 6.276], [-3.041, -1.85, 6.281], [-1.522, -7.925, 6.304], [0.006, -1.852, 6.284], [-4.556, -4.726, 6.79], [-3.023, -10.843, 6.791], [-0.009, -10.842, 6.793], [-1.52, -4.748, 6.823], [-4.553, -11.81, 7.173], [-1.517, -11.836, 7.18], [-6.066, -5.689, 7.234], [-3.049, -5.685, 7.261], [-4.553, -1.474, 7.409], [-1.52, -1.498, 7.402], [-3.03, -7.612, 7.42], [-0.016, -7.612, 7.427], [-0.023, -9.509, 8.119], [-3.013, -9.508, 8.121], [-4.544, -3.403, 8.142], [-1.523, -3.403, 8.146], [-4.562, -7.489, 8.76], [-3.034, -1.333, 8.842], [0.0, -1.318, 8.849], [-1.512, -7.402, 9.041], [-4.556, -9.42, 9.338], [-6.069, -3.22, 9.468], [-3.036, -3.243, 9.498], [-1.54, -9.223, 9.668], [-4.554, -11.25, 9.913], [-1.53, -11.146, 9.967], [-4.547, -6.18, 9.969], [-3.022, -12.206, 10.076], [-0.023, -12.185, 10.091], [-6.024, -5.071, 10.109], [-3.054, -5.118, 10.23], [-1.511, -2.886, 10.676], [-1.483, -6.206, 10.687], [-4.558, -2.965, 10.735], [-5.944, -9.034, 10.728], [-3.197, -8.952, 10.732], [-3.009, -0.64, 11.792], [-0.046, -0.604, 11.816], [-4.689, -6.548, 11.908], [-4.637, -4.37, 12.17], [-4.619, -8.639, 12.162], [-1.529, -1.949, 12.387], [-0.477, -6.726, 12.823], [-4.568, -0.951, 13.14], [-1.443, -8.826, 13.55], [-1.489, -4.652, 13.631], [-3.236, -10.687, 13.675], [-2.828, -6.748, 13.666], [-5.636, -10.735, 13.744], [-3.332, -3.149, 13.899], [-5.783, -3.064, 13.949], [-5.39, -8.451, 14.69], [-3.164, -0.335, 15.384], [-5.864, -0.463, 15.382], [-3.054, -8.613, 15.632], [-1.208, -6.806, 15.563], [-1.372, -10.64, 15.721], [-1.52, -2.391, 15.685], [-4.422, -6.43, 15.513], [-6.096, -4.562, 15.916], [-2.853, -4.644, 15.818], [-4.503, -2.527, 15.897], [-4.601, -10.537, 15.902], [-2.982, -2.457, 17.936], [-2.808, -6.568, 17.535], [-3.045, -10.567, 17.858], [-1.563, -0.383, 17.838], [-1.525, -4.455, 17.927], [-1.579, -8.611, 17.901], [-4.496, -4.608, 17.912], [-4.642, -8.435, 17.764], [-4.579, -0.398, 17.752], [-6.156, -10.582, 18.009], [-6.12, -2.466, 17.895], [-6.248, -6.481, 17.95], [-6.073, -4.513, 20.061], [-6.073, -8.582, 19.985], [-6.017, -0.346, 19.838], [-4.629, -2.468, 20.009], [-4.668, -6.531, 20.076], [-4.637, -10.599, 20.023], [-1.677, -6.549, 19.973], [-1.649, -10.639, 20.036], [-1.51, -2.382, 20.052], [-3.23, -0.428, 19.988], [-3.14, -4.43, 20.123], [-3.307, -8.589, 20.112], [-3.094, -6.59, 22.101], [-3.22, -10.617, 22.202], [-3.047, -2.396, 22.049], [-1.606, -4.506, 22.169], [-1.681, -8.589, 22.115], [-1.65, -0.381, 22.196], [-4.802, -8.537, 22.306], [-4.752, -0.466, 22.132], [-4.557, -4.484, 22.276], [-6.274, -2.503, 22.368], [-6.268, -6.469, 22.115], [-6.272, -10.647, 22.125]]}, "structure_relaxed_in_r2scan": {"lattice_angstrom": [[-6.077, 0.0, 0.0], [0.0, -12.256, 0.0], [-0.129, -3.989, 39.461]], "species": ["Ga", "Ga", "Hf", "Ni", "Hf", "Hf", "Ni", "Ga", "Ni", "Ni", "Ni", "Ni", "Ga", "Ga", "Ni", "Ga", "Ga", "Ni", "Ni", "Ni", "Hf", "Hf", "Hf", "Hf", "O", "O", "O", "O", "Ga", "Ga", "Ga", "Hf", "O", "O", "O", "O", "Ga", "Ga", "Ga", "Ga", "O", "O", "O", "O", "O", "O", "O", "O", "Ga", "Ga", "Ga", "Ga", "O", "O", "O", "O", "Ga", "Ga", "Ga", "Ga", "O", "O", "O", "O", "O", "O", "O", "O", "Ga", "Ga", "Ga", "Ga", "O", "O", "O", "O", "Ga", "Ga", "Ga", "Ga", "O", "O", "O", "O", "O", "O", "O", "O", "Ga", "Ga", "Ga", "Ga", "O", "O", "O", "O", "Ga", "Ga", "Ga", "Ga", "O", "O", "O", "O", "O", "O", "O", "O", "Ga", "Ga", "Ga", "Ga", "O", "O", "O", "O", "Ga", "Ga", "Ga", "Ga", "O", "O", "O", "O", "O", "O", "O", "O", "Ga", "Ga", "Ga", "Ga", "O", "O", "O", "O", "Ga", "Ga", "Ga", "Ga", "O", "O", "O", "O", "O", "O", "O", "O", "Ga", "Ga", "Ga", "Ga", "O", "O", "O", "O", "Ga", "Ga", "Ga", "Ga", "O", "O", "O", "O", "O", "O", "O", "O", "Ga", "Ga", "Ga", "Ga", "O", "O", "Ga", "Ga", "Ga", "O", "O", "O", "Ga", "O", "O", "O", "O", "O", "O", "Hf", "Hf", "Hf", "Ni", "Hf", "Ga", "Ga", "Ga", "Ni", "Ni", "Ni", "Ni", "Ni", "Ni", "Ni", "Ni", "Hf", "Hf", "Hf", "Ga", "Ni", "Ni", "Ga", "Ga", "Ni", "Ni", "Ni", "Ga", "Ga", "Ga", "Hf", "Hf", "Hf", "Ni", "Ni", "Ni", "Ni", "Ni", "Ni", "Ga", "Ga", "Ga", "Hf", "Hf", "Hf", "Ni", "Ni", "Ni", "Ni", "Ni", "Ni", "Ga", "Ga", "Ga", "Hf", "Hf", "Hf", "Ni", "Ni", "Ni"], "cartesian_positions_angstrom": [[-4.618, -6.731, -15.204], [-4.548, -10.74, -15.062], [-1.676, -10.791, -15.134], [-5.965, -0.551, -15.278], [-1.524, -2.625, -15.154], [-1.488, -6.559, -15.207], [-3.132, -8.703, -15.253], [-4.578, -2.577, -15.003], [-3.219, -4.638, -15.098], [-6.04, -8.724, -14.915], [-3.32, -0.546, -14.519], [-5.655, -4.705, -14.347], [-1.269, -0.528, -13.333], [-1.828, -8.564, -13.185], [-3.157, -6.503, -13.231], [-1.642, -4.63, -13.178], [-6.076, -10.301, -12.912], [-4.228, -8.836, -13.021], [-0.244, -2.72, -12.791], [-2.704, -2.28, -12.67], [-4.776, -0.844, -12.53], [-5.87, -6.815, -12.518], [-4.245, -4.126, -12.347], [-2.84, -10.907, -12.062], [-4.356, -5.951, -11.324], [-4.461, -12.039, -10.732], [-0.856, -6.574, -10.725], [-1.64, -11.897, -10.623], [-4.552, -8.797, -10.621], [-0.024, -2.688, -10.446], [-2.945, -2.578, -10.367], [-1.362, -8.622, -10.426], [-4.516, -3.814, -10.021], [-3.031, -9.804, -10.035], [-1.496, -3.745, -9.811], [-6.008, -9.827, -9.815], [-6.094, -11.756, -9.582], [-4.546, -5.649, -9.433], [-3.037, -11.769, -9.325], [-1.459, -5.526, -9.316], [-6.078, -1.397, -8.908], [-4.557, -7.527, -8.92], [-3.027, -1.439, -8.812], [-1.592, -7.592, -8.64], [-3.033, -5.473, -8.181], [-4.563, -11.622, -8.108], [-6.034, -5.491, -8.117], [-1.517, -11.618, -8.046], [-4.567, -1.296, -7.48], [-1.506, -1.286, -7.459], [-3.068, -7.456, -7.425], [-0.023, -7.438, -7.412], [-4.555, -3.205, -7.16], [-3.067, -9.343, -7.081], [-1.505, -3.196, -7.09], [-0.007, -9.31, -7.039], [-4.581, -10.319, -6.787], [-3.033, -4.144, -6.807], [-1.53, -10.29, -6.77], [-6.063, -4.146, -6.778], [-4.566, -7.04, -6.278], [-3.045, -0.957, -6.272], [-1.535, -6.994, -6.23], [0.011, -0.961, -6.28], [-4.562, -10.78, -5.014], [-3.044, -4.627, -5.039], [-1.521, -10.77, -5.007], [0.007, -4.638, -5.022], [-4.557, -7.505, -4.484], [-3.038, -1.377, -4.484], [-1.519, -7.505, -4.484], [0.0, -1.377, -4.484], [-4.557, -2.371, -4.196], [-3.038, -8.498, -4.196], [-1.519, -2.371, -4.196], [0.0, -8.498, -4.196], [-4.557, -4.28, -3.866], [-3.038, -10.408, -3.866], [-1.519, -4.28, -3.866], [0.0, -10.408, -3.866], [-4.557, -6.171, -3.178], [-3.038, -0.043, -3.178], [-1.519, -6.171, -3.178], [0.0, -0.043, -3.178], [-4.557, -10.242, -2.462], [-3.038, -4.115, -2.462], [-1.519, -10.242, -2.462], [0.0, -4.115, -2.462], [-4.557, -12.133, -1.775], [-3.038, -6.005, -1.775], [-1.519, -12.133, -1.775], [0.0, -6.005, -1.775], [-4.557, -1.787, -1.445], [-3.038, -7.915, -1.445], [-1.519, -1.787, -1.445], [0.0, -7.915, -1.445], [-4.557, -8.908, -1.156], [-3.038, -2.78, -1.156], [-1.519, -8.908, -1.156], [0.0, -2.78, -1.156], [-4.557, -5.652, -0.616], [-3.038, -11.78, -0.616], [-1.519, -5.652, -0.616], [0.0, -11.78, -0.616], [-4.557, -9.376, 0.616], [-3.038, -3.248, 0.616], [-1.519, -9.376, 0.616], [0.0, -3.248, 0.616], [-4.557, -6.119, 1.156], [-3.038, -12.247, 1.156], [-1.519, -6.119, 1.156], [0.0, -12.247, 1.156], [-4.557, -0.985, 1.445], [-3.038, -7.113, 1.445], [-1.519, -0.985, 1.445], [0.0, -7.113, 1.445], [-4.557, -2.894, 1.775], [-3.038, -9.022, 1.775], [-1.519, -2.894, 1.775], [0.0, -9.022, 1.775], [-4.557, -4.785, 2.462], [-3.038, -10.913, 2.462], [-1.519, -4.785, 2.462], [0.0, -10.913, 2.462], [-4.557, -8.857, 3.178], [-3.038, -2.729, 3.178], [-1.519, -8.857, 3.178], [0.0, -2.729, 3.178], [-4.557, -10.747, 3.866], [-3.038, -4.619, 3.866], [-1.519, -10.747, 3.866], [0.0, -4.619, 3.866], [-4.557, -0.401, 4.196], [-3.038, -6.529, 4.196], [-1.519, -0.401, 4.196], [0.0, -6.529, 4.196], [-4.557, -7.522, 4.484], [-3.038, -1.394, 4.484], [-1.519, -7.522, 4.484], [0.0, -1.394, 4.484], [-4.557, -4.27, 5.02], [-3.035, -10.398, 5.015], [-1.52, -4.281, 5.034], [-0.003, -10.4, 5.014], [-4.556, -7.957, 6.254], [-3.036, -1.871, 6.254], [-1.522, -7.964, 6.261], [0.002, -1.871, 6.256], [-4.56, -4.738, 6.791], [-3.029, -10.857, 6.791], [-0.002, -10.861, 6.789], [-1.521, -4.742, 6.819], [-4.552, -11.857, 7.071], [-1.518, -11.86, 7.099], [-6.077, -5.707, 7.14], [-3.043, -5.704, 7.156], [-4.553, -1.503, 7.418], [-1.52, -1.514, 7.417], [-3.013, -7.633, 7.442], [-0.031, -7.636, 7.444], [0.018, -9.53, 8.064], [-3.047, -9.529, 8.078], [-4.55, -3.404, 8.107], [-1.522, -3.404, 8.121], [-4.565, -7.464, 8.743], [-3.038, -1.341, 8.817], [-0.004, -1.322, 8.818], [-1.52, -7.465, 8.91], [-4.561, -9.424, 9.331], [-6.077, -3.235, 9.482], [-3.039, -3.255, 9.528], [-1.554, -9.214, 9.748], [-4.561, -11.282, 9.829], [-1.538, -11.163, 9.921], [-4.538, -6.176, 10.0], [-3.032, -12.216, 10.084], [-0.027, -12.196, 10.099], [-6.041, -5.098, 10.043], [-3.018, -5.138, 10.11], [-1.51, -2.857, 10.653], [-1.489, -6.191, 10.697], [-4.575, -3.01, 10.705], [-5.936, -9.048, 10.678], [-3.226, -8.957, 10.688], [-3.04, -0.685, 11.766], [-0.035, -0.626, 11.803], [-4.652, -6.529, 11.906], [-4.724, -4.355, 12.231], [-4.651, -8.639, 12.197], [-1.536, -1.944, 12.408], [-0.512, -6.723, 12.803], [-4.569, -0.898, 13.188], [-1.458, -8.8, 13.498], [-1.436, -4.653, 13.682], [-3.219, -10.643, 13.682], [-2.895, -6.724, 13.674], [-5.626, -10.67, 13.73], [-3.338, -3.205, 13.907], [-5.794, -2.985, 13.984], [-5.426, -8.423, 14.721], [-3.037, -0.246, 15.446], [-5.94, -0.442, 15.437], [-3.102, -8.57, 15.587], [-1.213, -6.803, 15.562], [-1.312, -10.507, 15.709], [-1.551, -2.403, 15.737], [-4.456, -6.424, 15.607], [-6.09, -4.531, 15.959], [-2.844, -4.686, 15.811], [-4.489, -2.486, 15.918], [-4.6, -10.543, 15.884], [-2.976, -2.417, 17.986], [-2.822, -6.561, 17.595], [-3.041, -10.534, 17.767], [-1.55, -0.355, 17.818], [-1.523, -4.436, 17.95], [-1.586, -8.575, 17.924], [-4.472, -4.558, 17.93], [-4.659, -8.43, 17.736], [-4.546, -0.37, 17.773], [-6.157, -10.565, 17.994], [-6.109, -2.426, 17.902], [-6.212, -6.448, 17.951], [-6.046, -4.495, 20.091], [-6.061, -8.554, 19.952], [-6.012, -0.339, 19.829], [-4.628, -2.451, 20.035], [-4.641, -6.512, 20.058], [-4.628, -10.584, 19.99], [-1.649, -6.524, 19.991], [-1.655, -10.628, 20.012], [-1.483, -2.382, 20.068], [-3.221, -0.423, 20.048], [-3.106, -4.403, 20.141], [-3.279, -8.557, 20.05], [-3.095, -6.609, 22.104], [-3.253, -10.654, 22.149], [-3.043, -2.387, 22.065], [-1.605, -4.51, 22.197], [-1.703, -8.608, 22.11], [-1.637, -0.399, 22.202], [-4.811, -8.562, 22.265], [-4.774, -0.475, 22.15], [-4.513, -4.487, 22.29], [-6.26, -2.525, 22.369], [-6.233, -6.46, 22.153], [-6.272, -10.664, 22.083]]}}], "notes_on_the_results": {"notes": ["in cells 1, 2 and 3 one or more of the contact's atoms have at least four O neighbours, as in their oxide, which the mixed layer's thickness can miss; the barrier is that of this reacted interface", "at electron barriers under 0.31 eV the Fermi level is inside r²SCAN's own conduction band, whose electrons may hold the barrier up", "in 1 of its 3 cells the two crystals have mixed, so the interface isn't abrupt: the barrier there is that of the mixed layer found, and not of the contact's own crystal and face, and the interface energy includes the heat of that reaction, as far as this thin cell and short search let it go", "the search could add or remove atoms at the chemical potentials given, as if from a reservoir, and the interface energy includes what that gained; had the two crystals been their only source, with pure elements left over, the same cells would give 1.10 J/m², or less if those elements reacted in turn", "the valence edge is the highest level on the k-mesh, without spin–orbit coupling, so the gap and the hole barrier may be a little over this method's converged values"]}, "run_times": ["structure search with the learned potential PET-MAD, 4 runs (179 to 247 atoms): 908 to 1,227 s each on 16 vCPUs (AMD EPYC).", "r²SCAN relaxation, 3 runs (179 to 247 atoms): 135 to 595 s each on 16 vCPUs (AMD EPYC).", "r²SCAN single point (241 atoms): 2,291 s on 16 vCPUs (Intel Xeon).", "r²SCAN single point (179 atoms): 361 s on 16 vCPUs (AMD EPYC).", "r²SCAN single point (247 atoms): 222 s on 60 vCPUs (AMD EPYC)."]}